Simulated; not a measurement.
{"formula": "MgZn7O8", "space_group": "P3m1", "property": "Seebeck coefficient against doping and temperature", "of": {"carriers": "holes"}, "method": {"name": "Boltzmann equation at a constant relaxation time, on r²SCAN's bands with spin–orbit coupling", "program": "The DFT code and BoltzTraP2 26.3.1"}, "notes": ["BoltzTraP2 interpolated the bands from 66 k-points that symmetry leaves distinct, and misses further points near the edges by about 1 meV.", "Each mass is that of one parabolic band with as many holes and the same conductivity or Seebeck coefficient.", "The values without an axis are for grains of all orientations side by side.", "While one sign of carrier conducts, the coefficient depends on how the relaxation time changes with energy, and not on its length. The second set of values has scattering in proportion to the density of states, which in doped crystals missed measurements by more, nearly always falling short, and sometimes had the wrong sign.", "Doping only moves the Fermi level in the static crystal's bands, which is crude at 10²¹ per cm³. Phonon drag and polarons are left out, and whether the crystal can be so doped or so heated isn't calculated.", "The remaining notes are on the crystal's structure and ground state.", "The gap of an oxide of Zn, Cd, In or tetravalent Sn in r²SCAN is often half the real one."], "caution": "Some of these results are doubtful; see the notes after them.", "structure": {"cell": {"a": 6.478, "c": 5.199}, "sites": [["Mg", "1a", 0, 0, 0], ["Zn", "1b", "1/3", "2/3", 0.4987], ["Zn", "3d", 0.5007, 0.4993, 0.998], ["Zn", "3d", 0.8332, 0.1668, 0.5005], ["O", "1a", 0, 0, 0.3792], ["O", "1b", "1/3", "2/3", 0.8799], ["O", "3d", 0.5001, 0.4999, 0.3796], ["O", "3d", 0.8342, 0.1658, 0.8809]], "relaxed_in": "r²SCAN", "starting_structure": "a calculated one from the Materials Project"}, "values": {"net_doping_per_cm3": [1e+18, 1e+19, 1e+20, 1e+21], "seebeck_coefficient_microvolt_per_K": {"300 K": [639, 442, 254, 104], "600 K": [750, 551, 355, 176], "900 K": [804, 607, 409, 219]}, "seebeck_coefficient_with_scattering_by_density_of_states_microvolt_per_K": {"300 K": [537, 343, 173, 56], "600 K": [667, 469, 277, 116], "900 K": [697, 536, 340, 162]}, "seebeck_coefficient_by_axis_microvolt_per_K": {"a": {"300 K": [635, 438, 250, 100], "600 K": [744, 546, 351, 172], "900 K": [799, 601, 404, 213]}, "c": {"300 K": [654, 457, 267, 112], "600 K": [763, 565, 369, 186], "900 K": [819, 622, 424, 232]}}, "conductivity_over_relaxation_time_1e18_per_ohm_m_s": {"300 K": [0.013, 0.13, 1.2, 12], "600 K": [0.012, 0.12, 1.2, 12], "900 K": [0.011, 0.11, 1.1, 11]}, "conductivity_over_relaxation_time_by_axis_1e18_per_ohm_m_s": {"a": {"300 K": [0.014, 0.14, 1.4, 13], "600 K": [0.013, 0.13, 1.3, 12], "900 K": [0.012, 0.12, 1.2, 12]}, "c": {"300 K": [0.0089, 0.089, 0.9, 9.7], "600 K": [0.0094, 0.094, 0.95, 9.7], "900 K": [0.0095, 0.095, 0.95, 9.5]}}, "undoped_seebeck_coefficient_microvolt_per_K": {"900 K": -689}, "undoped_seebeck_coefficient_with_scattering_by_density_of_states_microvolt_per_K": {"900 K": -832}, "undoped_seebeck_coefficient_by_axis_microvolt_per_K": {"a": {"900 K": -675}, "c": {"900 K": -719}}, "undoped_conductivity_over_relaxation_time_1e18_per_ohm_m_s": {"900 K": 0.00069}, "undoped_conductivity_over_relaxation_time_by_axis_1e18_per_ohm_m_s": {"a": {"900 K": 0.0007}, "c": {"900 K": 0.00068}}, "undoped_carriers_of_each_sign_per_cm3": {"900 K": 5900000000000000.0}, "fermi_level_below_the_valence_band_top_eV": {"300 K": [-0.12, -0.06, 0.01, 0.12], "600 K": [-0.3, -0.18, -0.06, 0.09], "900 K": [-0.51, -0.34, -0.15, 0.05]}, "conductivity_mass_in_electron_masses": {"300 K": [2.2, 2.2, 2.3, 2.4], "600 K": [2.4, 2.4, 2.4, 2.4], "900 K": [2.5, 2.5, 2.5, 2.6]}, "seebeck_mass_in_electron_masses": {"300 K": [3.1, 3.1, 3.2, 3.8], "600 K": [3.6, 3.6, 3.7, 3.9], "900 K": [3.7, 3.7, 3.7, 3.8]}, "highest_power_factor_over_relaxation_time_1e10_W_per_m_K2_s": {"300 K": 13, "600 K": 36, "900 K": 52}, "doping_at_that_power_factor_per_cm3": {"300 K": 1e+21, "600 K": 1e+21, "900 K": 1e+21}, "seebeck_coefficient_at_that_power_factor_microvolt_per_K": {"300 K": 104, "600 K": 176, "900 K": 219}, "gap_of_these_bands_eV": 1.52}, "ground_state": {"method": "r²SCAN", "program": "dft", "energy_above_hull_meV_per_atom": 12, "magnetic_order": "none"}, "notes_on_the_results": {"notes": ["The bands have a gap of 1.52 eV, against a gap of 1.54 eV without spin–orbit coupling.", "Within 0.3 eV of their top, the valence bands have maxima at Γ (one valley), at Γ (one valley, 0.03 eV lower) and at Γ (one valley, 0.12 eV lower).", "At 900 K and light doping, the undoped crystal's own electrons and holes shrink the second set's values, which then hang on the gap.", "The undoped values hang on the gap, and the coefficient above all on the assumption that electrons and holes have the same relaxation time. At 900 K they hold only for a perfect crystal, since a real one's defects can outnumber so few carriers. At 900 K the coefficient can be tens of μV/K off, since the sums count no state over 18 kT from the Fermi level. At 300 and 600 K the gap is too wide for the sums to give them.", "The highest power factor is sought among the dopings of 10¹⁷ to 10²¹ per cm³ that give the coefficient the carriers' own sign, and leave the Fermi level within 0.5 eV of the gap. At 300, 600 and 900 K it is still rising at one of those limits."], "on_the_method": {"known_error": "In our only tests with gaps over 1 eV in r²SCAN, on three oxides and TiCoSb, whose gaps reach 2.2 eV, it fell short of all 14 measured coefficients, typically by a third."}}, "run_times": {"this_property": ["r²SCAN+SOC single point with band energies, 3 runs (16 atoms, 60 k-points): from 15 s (bands at 18 k-points) to 26 s (bands at 31 k-points) on 16 vCPUs, summing to 58 s.", "BoltzTraP2, band interpolation and Boltzmann transport (16 atoms, 22 bands, 66 irreducible k-points): 7 s on 4 vCPUs (Intel Xeon).", "BoltzTraP2, band interpolation and search for valleys (16 atoms, 22 bands, 66 irreducible k-points): 3 s on 4 vCPUs (Intel Xeon).", "Together these used 16 vCPU-minutes."]}}